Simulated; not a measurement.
{"formula": "NbGa", "space_group": "Cmcm", "property": "Bader charges", "method": {"name": "r²SCAN, with Bader's analysis of the density", "program": "our DFT code", "known_error": "In our tests on over 100 crystals, our DFT code's and VASP's mean charges of an element differed by 0.01 e in the median, and by about 0.3 e at most, in perchlorates, where our DFT code's match a calculation with all the electrons."}, "notes": ["A Bader charge is not an oxidation state: in a salt it's usually smaller, and in an alloy it also counts how the atoms share the space.", "Our own script averages the atoms' charges, and gives any maximum of the density on a bond between two like atoms of a non-metal or metalloid to those atoms.", "Electrons between the atoms, as in an electride, count as an atom's unless the density has a maximum there."], "values": {"mean_charges_e": {"Nb": 0.83, "Ga": -0.83}, "mean_basin_volumes_Å3": {"Nb": 16.2, "Ga": 16.7}}, "structure": {"cell": {"a": 3.546, "b": 9.926, "c": 3.745}, "sites": [["Nb", "4c", 0, 0.1554, 0.25], ["Ga", "4c", 0, 0.421, 0.25]], "relaxed_in": "r²SCAN", "starting_structure": "a calculated one from the Alexandria database"}, "ground_state": {"method": "r²SCAN", "program": "our DFT code", "energy_above_hull_meV_per_atom": 9, "magnetic_order": "none"}, "run_times": {"this_property": ["Our DFT code, r²SCAN single point with Bader charges (4 atoms, 3,234 k-points): 26 s on 4 vCPUs (AMD EPYC)."]}}